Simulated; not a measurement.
{"formula": "C12H12F12", "space_group": "P-1", "property": "effective masses", "method": {"name": "r²SCAN+rVV10 without spin–orbit coupling or phonons, as the bare bands' conductivity masses, averaged over each edge's carriers at 300 K", "program": "The DFT code and BoltzTraP2 26.3.1"}, "notes": ["A carrier's mass is the harmonic mean over directions.", "The distance to the next band is the least at one k-point, among the states within 0.1 eV of the edge.", "Values are capped at 50 mₑ. A heavier mass is only rough, and the interpolation's noise can make it far too light.", "Coordinates of k are in the reciprocal axes of the conventional cell.", "The remaining notes are on the crystal's structure and ground state.", "In a crystal of molecules, the gap in r²SCAN+rVV10 was typically 35 to 45% narrower than by G₀W₀ in our tests."], "caution": "Some of these results are doubtful; see the notes after them.", "values": {"electron_mass_mₑ": 2.3, "electron_masses_by_direction_mₑ": {"at 17° from [01−1]": 1.6, "at 13° from a": 2.4, "at 14° from [011]": 4.3}, "electron_density_of_states_mass_mₑ": 2.5, "effective_density_of_conduction_states_at_300_K_per_cm3": 9.7e+19, "conduction_bottom_at": "zone-boundary point k = (0.5, 0, 0)", "distance_to_the_next_conduction_band_eV": 0.58, "hole_mass_mₑ": 11, "hole_masses_by_direction_mₑ": {"at 2° from c": 4.0, "at 2° from the normal to the ac plane": 36, "normal to the bc plane": "over 50"}, "hole_density_of_states_mass_mₑ": 13, "effective_density_of_valence_states_at_300_K_per_cm3": 1.1e+21, "valence_top_at": "zone-boundary point k = (0.5, 0.5, 0.5)", "distance_to_the_next_valence_band_eV": 0.09}, "structure": {"cell": {"a": 6.142, "b": 6.43, "c": 8.797, "alpha": 71.19, "beta": 82.19, "gamma": 88.85}, "sites": [["C", "2i", 0.0604, 0.3869, 0.1615], ["C", "2i", 0.0768, 0.6378, 0.089], ["C", "2i", 0.1179, 0.7082, 0.9037], ["C", "2i", 0.2307, 0.6699, 0.3367], ["C", "2i", 0.2572, 0.7305, 0.1519], ["C", "2i", 0.3828, 0.7951, 0.4026], ["H", "2i", 0.0238, 0.3351, 0.2935], ["H", "2i", 0.0773, 0.292, 0.8735], ["H", "2i", 0.1222, 0.8869, 0.8519], ["H", "2i", 0.2191, 0.3191, 0.1316], ["H", "2i", 0.2786, 0.6508, 0.8659], ["H", "2i", 0.2591, 0.4948, 0.3893], ["F", "2i", 0.0188, 0.7134, 0.3916], ["F", "2i", 0.2704, 0.9547, 0.0848], ["F", "2i", 0.3203, 1.0011, 0.3828], ["F", "2i", 0.3775, 0.6928, 0.5636], ["F", "2i", 0.4086, 0.1999, 0.6658], ["F", "2i", 0.458, 0.6548, 0.1067]], "relaxed_in": "r²SCAN+rVV10", "starting_structure": "a measured one from the Crystallography Open Database"}, "ground_state": {"method": "r²SCAN+rVV10", "program": "dft", "energy_above_hull_meV_per_atom": 225, "magnetic_order": "none"}, "notes_on_the_results": {"notes": ["Holes, whose edge lies at the zone-boundary point k = (0.5, 0.5, 0.5): 4.03 mₑ at 2° from c, 35.7 at 2° from the normal to the ac plane and 920 normal to the bc plane, with a harmonic mean of 10.8. Their density-of-states mass, with all bands and valleys, is 12.8 mₑ. At the edge's own wavevector, the next band lies 0.19 eV lower. Among the states within 0.1 eV of the edge, that vertical distance falls to about 0.09 eV.", "HSE06 puts the valence top at zone-boundary point k = (0, 0.5, 0.5), so the holes' masses may differ from these.", "The remaining notes are on the crystal's structure and ground state.", "Its volume ends 11% smaller than in the measured structure from which it began. The calculation leaves out thermal and zero-point expansion."], "on_the_method": {"known_error": "We have no test on crystals of molecules or on bands as narrow as its holes', whose masses depend strongly on the functional, and whose real carriers often hop as small polarons."}}, "run_times": {"this_property": ["r²SCAN+rVV10 single point with band energies, 4 runs (36 atoms, 36 k-points): from 14 s (bands at 99 k-points) to 23 s (bands at 320 k-points) on 16 vCPUs (AMD EPYC), summing to 79 s.", "BoltzTraP2, band interpolation and Boltzmann transport (36 atoms, 4 bands, 359 irreducible k-points): 3 s on 4 vCPUs (Intel Xeon).", "Together these used 21 vCPU-minutes."]}}